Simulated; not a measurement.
{"formula": "BaCoGa", "space_group": "P2_1/m", "property": "relaxed structure and formation energy", "method": {"name": "r²SCAN+rVV10", "program": "dft", "known_error": "On layered crystals in our tests, it missed measured formation enthalpies by 0.08 eV per atom and volumes by 1.9% on average. Its competing phases and elements may have used any of our builds. Put on one zero, their energies agreed within 0.13 meV per atom in nine of ten, but about one magnetic run in fifty ended in another state."}, "notes": ["A learned potential took the relaxation's first steps, and DFT finished it. No distortion of lower symmetry was looked for, except any that an order of spins or orbitals brings, so the crystal may be unstable against one.", "The hull is built from a list of measured and predicted phases of these elements, in the same method. Most of those were relaxed by a learned potential and then loosely by DFT, which in a few left the potential's cell as it was.", "In our tests the cohesive energies of 22 transition metals missed by 0.4 eV per atom on average, and a compound carries its elements' errors in proportion.", "The states at the Fermi level are averaged over about 0.1 eV.", "Our list of phases has no other structure of this formula, so none was compared.", "r²SCAN puts the magnetic metals Cr, Fe and Co too low in energy beside many of their compounds, so one that has been made can seem unstable, most of all where that element is among its competing phases. In our tests, the formation energies of CoSb, Co₂P, Zr₂Co, HfCo₂, FeGe, FeSi and Cr₃Si lay about 0.1 to 0.2 eV per atom above measured ones, but those of Pt's alloys with Cr or Fe (CrPt₃, FePt, FePt₃ and Fe₃Pt) lay about as far below.", "r²SCAN+rVV10 can give a metal moments that are too large, or that the real one lacks, and can choose the wrong order."], "structure": {"cell": {"a": 4.636, "b": 4.076, "c": 9.324, "beta": 96.35}, "sites": [["Ba", "2e", 0.2189, 0.25, 0.2854], ["Co", "2e", 0.8804, 0.25, 0.9911], ["Ga", "2e", 0.361, 0.25, 0.9167]], "relaxed_in": "r²SCAN+rVV10", "before_relaxation": {"source": "a calculated one from the Alexandria database", "space_group": "P2_1/m", "cell": {"a": 4.656, "b": 4.121, "c": 9.18, "beta": 96.01}, "sites": [["Ba", "2e", 0.2172, 0.25, 0.2894], ["Co", "2e", 0.8732, 0.25, 0.9935], ["Ga", "2e", 0.3536, 0.25, 0.9098]]}}, "values": {"formation_energy_eV_per_atom": -0.164, "energy_above_hull_meV_per_atom": 167, "cohesive_energy_eV_per_atom": 3.58, "band_gap_eV": 0.0, "states_at_fermi_level_per_eV_per_atom": 0.47, "unenhanced_sommerfeld_coefficient_mJ_per_K2_per_mol_of_atoms": 1.11, "density_g_per_cm3": 5.04, "volume_Å3_per_atom": 29.18, "magnetic_order": "ferromagnetic", "kind_of_order_is_decided_in_this_method": true, "net_moment_μB_per_formula_unit": 1.21, "dimensions_of_bonding": 2, "is_polar": false, "nearest_neighbours_Å": {"Co–Co": 2.32, "Co–Ga": 2.41, "Ba–Co": 3.01}, "neighbours": {"Ba": "3 Co (1 at 3.01 and 2 at 3.28 Å) and 5 Ga (2 at 3.51, 1 at 3.57 and 2 at 3.72 Å)", "Co": "2 Co at 2.32 Å, 4 Ga (1 at 2.41, 1 at 2.43 and 2 at 2.52 Å) and 3 Ba (1 at 3.01 and 2 at 3.28 Å)", "Ga": "4 Co (1 at 2.41, 1 at 2.43 and 2 at 2.52 Å), 2 Ga at 2.79 Å and 5 Ba (2 at 3.51, 1 at 3.57 and 2 at 3.72 Å)"}, "lowest_mixture_of_other_formulas": [{"formula": "BaGa", "space_group": "P-1", "share_of_atoms": 0.667, "formation_energy_eV_per_atom": -0.496, "structure_is_by_analogy": true}, {"formula": "Co", "share_of_atoms": 0.333}], "energy_above_that_mixture_meV_per_atom": 167}, "notes_on_the_results": {"notes": ["The strongest bonds, judged by their lengths, form layers, and the shortest contact between those is Ba–Ba at 4.96 Å.", "The formation energy is relative to bcc Ba, ferromagnetic fcc Co (lower in r²SCAN+rVV10 than its usual form) and α-Ga."]}, "run_times": {"relaxation_and_ground_state": ["The learned potential PET-OMat, first guess at the structure, which DFT may not use (6 atoms): 14 s on 4 vCPUs (AMD EPYC).", "r²SCAN+rVV10 single point, 4 runs (6 atoms): from 14 s (180 k-points, light settings) to 63 s (180 k-points, spin-polarised, light settings) on 4 vCPUs (Intel Xeon), summing to 2.4 min.", "r²SCAN+rVV10 single point, 15 runs (spin-polarised, light settings): from 6 s (6 atoms, 192 k-points) to 37 s (12 atoms, 96 k-points) on 16 vCPUs, summing to 3.3 min.", "r²SCAN+rVV10 relaxation, 6 runs (spin-polarised): from 25 s (6 atoms, 216 k-points, 7 steps) to 1.8 min (24 atoms, 128 k-points, 3 steps) on 16 vCPUs, summing to 6.2 min.", "r²SCAN+rVV10 single point with band energies (6 atoms, 512 k-points, bands at 334 k-points, spin-polarised): 25 s on 16 vCPUs (AMD EPYC).", "Together these used 2.8 vCPU-hours."]}}